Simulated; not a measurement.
{"formula": "Ti5Rh3", "space_group": "Im-3m", "property": "plasma frequency and Fermi velocity", "method": {"name": "r²SCAN", "program": "The DFT code and BoltzTraP2 26.3.1", "known_error": "In our tests on 28 metals, its plasma frequencies missed the measured ones by 13% in the median and were mostly too high, most of all in the magnets Fe and FeSn, at 1.7 and 2.6 times the measured."}, "notes": ["BoltzTraP2 interpolated the bands from 10912 irreducible k-points. The sums over the Fermi surface are at 300 K, without spin–orbit coupling. The plasma frequency is Drude's, unscreened. All electrons are taken to have one mean free path λ, which isn't calculated. Correlations that make electrons heavier are left out.", "These are the figures of the magnetic order that is given, and can change much with that order.", "The remaining notes are on the crystal's structure and ground state.", "r²SCAN can give a metal moments that are too large, or that the real one lacks, and can choose the wrong order."], "caution": "The crystal's structure or ground state is in some doubt; see the notes after the results.", "values": {"plasma_frequency_eV": 3.6, "rms_fermi_velocity_1e5_m_per_s": 2.48, "resistivity_times_mean_free_path_1e-16_ohm_m2": 10.7}, "structure": {"cell": {"a": 6.208}, "sites": [["Ti", "2a", 0, 0, 0], ["Ti", "8c", 0.25, 0.25, 0.25], ["Rh", "6b", 0, 0.5, 0.5]], "relaxed_in": "r²SCAN", "starting_structure": "a calculated one, made by putting other elements into a structure from the Materials Project or the Crystallography Open Database and relaxing it with the learned potential PET-OMat"}, "ground_state": {"method": "r²SCAN", "program": "dft", "energy_above_hull_meV_per_atom": 62, "magnetic_order": "antiferromagnetic"}, "notes_on_the_results": {"notes": ["On their own k-mesh, these sums have 1.21 states per eV and atom at the Fermi level.", "The remaining notes are on the crystal's structure and ground state.", "Another structure of this formula, one from Alexandria in space group P4/mmm, lies 50 meV per atom below the crystal."]}, "run_times": {"this_property": ["r²SCAN single point with band energies, 56 runs (16 atoms, 500 k-points, spin-polarised): from 16 s (bands at 28 k-points) to 1.9 min (bands at 390 k-points) on 16 vCPUs, summing to 46 min.", "BoltzTraP2, band interpolation and Boltzmann transport, 6 runs (16 atoms, 26 bands): from 6 s (28 irreducible k-points) to 49 s (1,496 irreducible k-points) on 4 vCPUs (AMD EPYC), summing to 93 s.", "BoltzTraP2, band interpolation and Boltzmann transport, 2 runs (16 atoms, 26 bands): 4.4 min (4,048 irreducible k-points) and 24 min (10,912 irreducible k-points) on 32 vCPUs.", "Together these used 27 vCPU-hours."]}}